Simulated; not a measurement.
{"formula": "CdZn4Te4S", "space_group": "Imm2", "property": "Pockels effect", "method": {"name": "r²SCAN perturbation theory for χ⁽²⁾, the Raman tensors and the Born charges, and r²SCAN+rVV10 finite displacements for the vibrations at Γ, in a clamped cell at 0 K and at low optical frequency", "program": "The DFT code, with our own scripts for combining those by Veithen, Gonze and Ghosez's formula", "known_error": "In our tests on ten bulk crystals with gaps over 1.5 eV in r²SCAN, a main entry was typically 16% from the measured one and 0.6 to 1.3 times it, but three or four times off against films of AlN and GaN, and other entries were rougher."}, "notes": ["r is in Voigt's notation, with x, y and z along a, b and c. Symmetry gives the entries that aren't listed, and all change sign in the inverted crystal.", "Each largest value is over all polarisations of the light and directions of the field. The field's sense, which isn't given, is the one that makes r positive, and its parts' signs follow that.", "A field E changes the refractive index n by −n³rE/2.", "The values leave out spin–orbit coupling.", "The remaining notes are on the crystal's structure and ground state.", "The gap in r²SCAN+rVV10 is typically 20 to 30% too narrow, by our tests.", "With spin–orbit coupling a gap in r²SCAN+rVV10 is usually too narrow, so it needn't be nearer the real one than the gap without."], "structure": {"cell": {"a": 4.276, "b": 21.19, "c": 6.039}, "sites": [["Cd", "2a", 0, 0, 0], ["Zn", "4d", 0, 0.2031, 0.0543], ["Zn", "4d", 0, 0.4078, 0.0528], ["Te", "4d", 0, 0.1009, 0.3018], ["Te", "4d", 0, 0.3045, 0.3023], ["S", "2b", 0, 0.5, 0.2638]], "relaxed_in": "r²SCAN+rVV10", "starting_structure": "a calculated one, made by putting other elements into a structure from the Materials Project or the Crystallography Open Database and relaxing it with the learned potential PET-OMat"}, "values": {"largest_r_pm_per_V": 4.1, "largest_n3r_pm_per_V": 83.2, "largest_n3r_over_the_permittivity_along_the_field_pm_per_V": 8.12, "of_the_largest_r": {"light_polarised": "at θ = 55° from z and φ = 0° from x", "field": "at θ = 53° from z and φ = 0° from x", "electrons_part_pm_per_V": 3.79, "ions_part_pm_per_V": 0.31, "clamped_permittivity_along_the_field": 10.2, "vibrations_that_give_most": [{"frequency_cm-1": 149, "part_pm_per_V": 0.12, "kinetic_energy": "61% on Te and 33% on Cd"}, {"frequency_cm-1": 248, "part_pm_per_V": 0.09, "kinetic_energy": "86% on S and 13% on Cd"}, {"frequency_cm-1": 164, "part_pm_per_V": 0.05, "kinetic_energy": "66% on Zn, 16% on Te and 11% on Cd"}]}, "r_pm_per_V": {"r13": 3.59, "r51": 3.51, "r42": -3.48, "r23": -3.29, "r33": 0.08}, "electrons_parts_pm_per_V": {"r13": 3.28, "r51": 3.28, "r42": -3.04, "r23": -3.1, "r33": 0.0}, "ions_parts_pm_per_V": {"r13": 0.31, "r51": 0.23, "r42": -0.44, "r23": -0.19, "r33": 0.07}, "refractive_indices_for_light_polarised": {"along a": 2.727, "along b": 2.703, "along c": 2.728}}, "ground_state": {"method": "r²SCAN+rVV10", "program": "dft", "energy_above_hull_meV_per_atom": 28, "magnetic_order": "none"}, "notes_on_the_results": {"notes": ["The electrons' response keeps r²SCAN's own gap, which is about 1.6 eV on its k-mesh, though a mesh can miss the band edges. The cell is clamped, as above its acoustic resonances, so the part that a piezoelectric strain adds is left out.", "The product n³r is largest for about the same light and field as r.", "The ratio of n³r to the clamped permittivity along the field is largest for about the same light and field as r."]}, "run_times": {"this_property": ["r²SCAN DFPT Raman tensors and χ⁽²⁾ with their ground state (10 atoms, 48 k-points, 1,500-point k-mesh for the density and further k-points of its own for the field's response): 19 min on 16 vCPUs (AMD EPYC).", "r²SCAN+rVV10 finite-difference Γ-point phonons with their ground state (10 atoms, 64 k-points): 94 s on 16 vCPUs (AMD EPYC).", "r²SCAN DFPT permittivity and Born charges with their ground state (10 atoms, 64 k-points, 432-point k-mesh for the density and further k-points of its own for the field's response): 1.8 min on 16 vCPUs (AMD EPYC).", "Together these used 5.9 vCPU-hours."]}}